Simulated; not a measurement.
{"formula": "Ba6MgAg5", "space_group": "Cmmm", "property": "optical response and colour of a metal", "method": {"name": "r²SCAN", "program": "dft", "known_error": "In our tests on 21 metals, its reflectance near 633 nm missed the measured one by 4 percentage points in the median, but by 19 to 28 in copper, TiN and AuAl₂, and in an earlier test by 38 in VN."}, "notes": ["The spectrum is that of independent particles, without local fields or spin–orbit coupling. The free electrons' damping isn't calculated, but taken as 0.1 eV. The transitions between bands are smeared by 0.1 eV, and their lifetimes, which would smooth peaks and dips, are left out.", "A reflectance is a flat surface's at normal incidence, and the colour is that of its mirror reflection in daylight. They and ε are means over polarisations. The film is free-standing and has that mean ε, and the sunlight is AM1.5G. The sphere is far smaller than the wavelength, and a value for a range is a mean over photon energy. The dip is the lowest clear local minimum from 390 to 750 nm, and its place is only rough.", "r²SCAN puts the filled d bands of Ag too high, so any transitions from them begin too low, in a true metal by some tenths of an eV.", "The lowest plasmon is taken as the first energy at which ε₁ rises through zero with an ε₂ under 2, or under 5 if that zero is sharp. The strongest peak of energy loss can lie far higher."], "structure": {"cell": {"a": 5.819, "b": 17.557, "c": 8.254}, "sites": [["Ba", "4k", 0, 0, 0.2631], ["Ba", "8n", 0, 0.3285, 0.2511], ["Mg", "2b", 0.5, 0, 0], ["Ag", "2c", 0.5, 0, 0.5], ["Ag", "4i", 0, 0.1528, 0], ["Ag", "4j", 0, 0.1681, 0.5]], "relaxed_in": "r²SCAN", "starting_structure": "a calculated one from the Alexandria database"}, "values": {"unscreened_plasma_energy_of_free_electrons_eV": 3.55, "least_unscreened_plasma_energy_over_polarisations_eV": 3.35, "polarisation_of_plasmon_and_onset": "along c", "lowest_plasmon_eV": 6.6, "interband_onset_eV": null, "reflectance_percent": {"450 nm": 52, "550 nm": 36, "633 nm": 24, "650 nm": 24}, "permittivity_at_633_nm": {"ε1": 3.2, "ε2": 5.2}, "dip_in_reflectance": {"wavelength_nm": 650, "reflectance_percent": 24}, "interband_ε2": {"0.5 eV": 21, "0.75 eV": 7.2, "1 eV": 5.6, "1.25 eV": 7.7, "1.5 eV": 7.1, "2 eV": 5.4, "3 eV": 8.1, "5 eV": 3.9}, "colour_CIELAB": {"L*": 66, "a*": -5, "b*": -19, "C*": 19}, "sunlight_absorbed_by_an_opaque_piece_percent": 49, "daylight_through_a_10_nm_film_percent": 43, "width_of_hyperbolic_range_eV": 0.0, "absorption_of_a_small_sphere_in_water_um2_per_um3": {"400 to 700 nm": 21, "700 to 1350 nm": 17}, "mean_interband_ε2_from_800_to_2500_nm": 8.2}, "ground_state": {"method": "r²SCAN", "program": "dft", "energy_above_hull_meV_per_atom": 55, "magnetic_order": "none"}, "notes_on_the_results": {"notes": ["The free electrons' plasma energy is 3.55 eV (3.5 along a, 3.4 along b and 3.8 along c). The plasmon is given for light polarised along c, where the crystal conducts best. That polarisation's ε₁ first rises through zero at 1.77 eV, but with an ε₂ of 5.0 that is too damped to count as a plasmon. The lowest zero that is sharp, or has little loss, is the plasmon at 6.60 eV. By axis, the lowest plasmons are: 6.58 eV (a zero at 1.79 eV is too damped) along a, 6.61 eV (a zero at 1.79 eV is too damped) along b and 6.60 eV (a zero at 1.77 eV is too damped) along c.", "Up to 8 eV, the mean ε₂ of the transitions between bands has local peaks of 8.2 at 1.4 eV, 15 at 2.6 eV, 4.0 at 4.9 eV and 2.0 at 6.9 eV. For light polarised along c, the ε₂ of the transitions between bands is already over 1 at 0.3 eV, the lowest energy that is looked at, so no onset is given. A clear window, in which it stays under 1 just above the plasmon, is looked for only where the plasmon lies under 5 eV.", "At 633 nm, depending on the polarisation, it reflects 24% along a, 23% along b and 26% along c, a contrast of 2 points by the unrounded values.", "Between 0.5 and 5 eV, a small sphere of it in water absorbs with its most prominent peak at 4.13 eV, where its cross-section for each volume is 106 μm² per μm³ and ε is −1.9 + 3.2i for the polarisation that absorbs most. The sphere's plasmon needs ε₁ near −3.5 and a small ε₂."]}, "run_times": {"this_property": ["r²SCAN single point with independent-particle optics (12 atoms, 144 k-points, 228 bands, k·p interpolation between the k-points): 4.9 min on 4 vCPUs (AMD EPYC)."]}}